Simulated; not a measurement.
{"formula": "CuScS2", "space_group": "P3m1", "property": "dielectric response", "method": {"name": "r²SCAN perturbation theory, at 0 K", "program": "dft"}, "notes": ["In our tests on crystals that have gaps under 1.5 eV and no Pb or Bi, the electronic permittivity was up to 40% off.", "Our six compounds of Cu had electronic permittivities 15 to 38% too high.", "The indices and the reflectance, at normal incidence, hold well below the gap and above the vibrations, and the polarisability is by Clausius and Mossotti's relation. A single permittivity is a mean over directions, and the single index and the reflectance follow from the mean electronic permittivity. The principal indices are listed lowest first, and the birefringence is their spread.", "Tensors have x along a and y in the plane of a and b, and a Born tensor is that of the atom at its site's listed position, with a row for each direction of the field. An element's sites are numbered in the structure's order.", "The listed frequencies are harmonic, at Γ and transverse, with each degenerate set given once. Stability away from Γ wasn't calculated.", "The static permittivity is for a cell that keeps its shape, so it leaves out any part from a piezoelectric strain.", "The remaining notes are on the crystal's structure and ground state.", "r²SCAN puts Cu's and Ag's filled d levels too high, so such a compound's gap is typically 0.6 to 1.1 eV too narrow, and can close."], "caution": "Some of these results are doubtful; see the notes after them.", "structure": {"cell": {"a": 3.735, "c": 5.997}, "sites": [["Cu", "1a", 0, 0, 0], ["Sc", "1b", "1/3", "2/3", 0.3989], ["S", "1a", 0, 0, 0.6232], ["S", "1c", "2/3", "1/3", 0.1401]], "relaxed_in": "r²SCAN", "starting_structure": "a measured one from the Crystallography Open Database"}, "values": {"static_permittivity": 18.1, "electronic_permittivity": 9.35, "ionic_permittivity": 8.72, "refractive_index": 3.06, "principal_refractive_indices": [3.056, 3.057, 3.057], "birefringence": 0.001, "reflectance_below_the_gap": 0.257, "electronic_polarisability_Å3_per_formula_unit": 12.7, "static_permittivity_tensor": [[21.1, 0, 0], [0, 21.1, 0], [0, 0, 12.0]], "electronic_permittivity_tensor": [[9.35, 0, 0], [0, 9.35, 0], [0, 0, 9.34]], "born_charges_e": [{"site": "Cu", "mean": 0.59, "tensor": [[0.62, 0, 0], [0, 0.62, 0], [0, 0, 0.54]]}, {"site": "Sc", "mean": 4.03, "tensor": [[4.54, 0, 0], [0, 4.54, 0], [0, 0, 3.02]]}, {"site": "S1", "mean": -2.34, "tensor": [[-2.57, 0, 0], [0, -2.57, 0], [0, 0, -1.89]]}, {"site": "S2", "mean": -2.28, "tensor": [[-2.59, 0, 0], [0, -2.59, 0], [0, 0, -1.67]]}], "infrared_active_frequencies_cm-1": [100, 182, 238, 252, 293, 371], "permittivity_that_each_adds": [1.07, 0.03, 6.21, 0.56, 0.51, 0.34], "other_optical_frequencies_cm-1": [], "highest_polar_longitudinal_frequency_cm-1": 395}, "ground_state": {"method": "r²SCAN", "program": "dft", "energy_above_hull_meV_per_atom": 0, "magnetic_order": "none"}, "notes_on_the_results": {"notes": ["The k-mesh may be coarse for the vibrations. It wasn't refined further, since a small error in their forces would change the static permittivity by under 4%.", "Of the 8.72 that the ions add to the mean permittivity, 6.21 comes from the vibration at 238 cm⁻¹ (kinetic energy 61% S and 31% Sc) and 1.07 from that at 100 cm⁻¹ (51% Cu, 30% Sc and 18% S). The polar vibrations' mean frequency, weighted by what each adds and taken over inverse squares, is 193 cm⁻¹.", "The lowest optical vibration's kinetic energy is 51% Cu, 30% Sc and 18% S, and the highest one's 79% S and 19% Sc."], "on_the_method": {"known_error": "In our tests against measurements, in r²SCAN, electronic permittivities over 5, in transition metals' compounds, were typically 16% too high (12 crystals), and static ones under 20 in those compounds were 13% off (10, mostly measured at room temperature)."}}, "run_times": {"this_property": ["r²SCAN DFPT Γ-point phonons, permittivity and Born charges with their ground state (4 atoms, 243 k-points, 243-point k-mesh for the density and further k-points of its own for the field's response): 38 s on 4 vCPUs (AMD EPYC)."]}}